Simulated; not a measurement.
{"material": "amorphous Al₁O₁.₂₉N₀.₁₄ on monolayer WSe₂", "family": "amorphous insulators on monolayer channels", "design": {"channel": "WSe2", "host": "Al", "guest": null, "share": 0.5, "nitrogen": 0.1}, "what": "one periodic stack of amorphous Al₁O₁.₂₉N₀.₁₄ and monolayer WSe₂, with two interfaces", "formula": "Al61W12H8N9O82Se24", "method": "A stack is periodic, with one perfect trigonal prismatic sheet of 12 formula units between the two faces of a film of the insulator. The film was melted and quenched alone by the learned potential PET-MAD, with every mass set to 25 u, and four hydrogens on each face, which extra anions balance (two H₂O in an oxide). Restraints kept it within 21 Å, the anions apart, and each hydrogen on an anion near its face. That potential, with D3's dispersion, laid the sheet on the film and set the stack's height. Then r²SCAN+rVV10 relaxed its atoms for up to about eight steps at Γ, and r²SCAN at one other k-point lined up the sheet and the film's middle by the potentials at their atoms. The insulator's edges are medians over 6 cells of the glass alone, which PET-MAD quenched and r²SCAN relaxed. They are from PBE0 with 1/ε∞ of exact exchange, in one snapshot of PET-MAD's zero-point and 300 K vibrations. The sheet is cut from the 2H crystal, as r²SCAN+rVV10 relaxes that. Its edges are the free sheet's in HSE06, each moved as spin–orbit coupling moves r²SCAN's. The code is our DFT code, but for the crystal, the spin–orbit shifts and the glass's ε∞, which are VASP's.", "check_against_measurements": {"summary": "This method failed its check, against 20 barriers for holes by photoemission on MoS₂ and WS₂ of one or more layers. A change of insulator was 1.31 eV off (root mean square), where 0.5 was allowed and predicting no change gives 1.28. The values were 1.0 eV off, and the worst, one each of TiO₂ and ZnO, 2.5 eV. Three changes of channel on silica were 0.95 eV off, against 0.57. Six conduction edges by internal photoemission were from 0.4 eV too low to 1.4 eV too high. These figures are from before hydrogen was tethered to the anions in the melt. The channel's gap, which the barrier for electrons subtracts, is unchecked, as are the density, the permittivity and the bonds.", "properties": {}}, "caveats": ["The barriers rest on the dipoles of the film's faces, which the potential and the assumed amount of hydrogen set, and the standard errors leave that out. The potential feels no long-range field, and nothing keeps a film unpolarised. So a stack's barriers are for the film's middle, between faces whose own can differ by 2 eV. An insulator that is grown on a sheet may meet it quite differently, and its screening of the sheet's gap isn't included.", "A stack has a gap if r²SCAN gives it over 0.3 eV at its one k-point. The others are averaged in, and the mean is unsound if they are the majority.", "By our own rule, a cell is partly crystallised if its cations' strongest Bragg peak is over half a perfect crystal's. Glassy ones have 0.15 to 0.4 of it, and some lie between.", "The hybrid's gaps of these glasses can miss those of real films by about 2 eV either way. Silica's is 9.9 eV against a measured 8.9 (Afanas'ev and Stesmans, 2000).", "The quick quench leaves defects in some films, such as molecules of water, or silicon with under four anions."], "this_stack": {"electron_barrier_ev": 1.458, "hole_barrier_ev": 3.261, "r2scan_gap_at_one_k_point_ev": 2.257}, "mean_of_all_stacks": {"electron_barrier_ev": 1.203, "hole_barrier_ev": 3.514, "percent_with_a_gap": 100.0}, "partly_crystallised": false, "strongest_bragg_peak_of_the_cations": 0.209, "closest_pair_across_without_hydrogen": {"atoms": "Se–O", "angstrom": 2.84}, "hydrogens_on_no_anion": 0, "quench_ps": 13.8, "structure_from_learned_potential": {"lattice_angstrom": [[11.424, 0.0, 0.0], [-5.712, 9.894, 0.0], [0.0, 0.0, 27.295]], "sites_fractional": [["W", 0.1517, 0.6729, 0.0641], ["Se", 0.8182, 0.3377, 0.0041], ["Se", 0.8172, 0.3387, 0.1262], ["W", 0.3186, 0.0048, 0.0647], ["Se", 0.9845, 0.6722, 0.0035], ["Se", 0.9849, 0.6711, 0.1256], ["W", 0.1521, 0.1714, 0.0654], ["Se", 0.8192, 0.8396, 0.0044], ["Se", 0.8181, 0.8368, 0.1262], ["W", 0.3191, 0.5055, 0.0645], ["Se", 0.9837, 0.1714, 0.0061], ["Se", 0.986, 0.1728, 0.1265], ["W", 0.4852, 0.8384, 0.0648], ["Se", 0.1508, 0.504, 0.0039], ["Se", 0.1526, 0.5074, 0.1248], ["W", 0.4859, 0.3382, 0.0639], ["Se", 0.1517, 0.0055, 0.0041], ["Se", 0.1524, 0.0051, 0.1261], ["W", 0.6517, 0.6716, 0.0646], ["Se", 0.3172, 0.3371, 0.0036], ["Se", 0.321, 0.3391, 0.1249], ["W", 0.8174, 0.0042, 0.0661], ["Se", 0.4857, 0.6718, 0.0035], ["Se", 0.4847, 0.6712, 0.1257], ["W", 0.6513, 0.1711, 0.0651], ["Se", 0.3194, 0.8391, 0.0033], ["Se", 0.3181, 0.838, 0.1256], ["W", 0.818, 0.505, 0.0646], ["Se", 0.4856, 0.1708, 0.0035], ["Se", 0.4848, 0.1721, 0.1257], ["W", 0.9853, 0.8384, 0.065], ["Se", 0.6523, 0.5056, 0.0033], ["Se", 0.651, 0.5044, 0.1249], ["W", 0.9842, 0.3391, 0.0656], ["Se", 0.6528, 0.005, 0.0043], ["Se", 0.6502, 0.0044, 0.1265], ["Al", 0.4566, 0.0558, 0.6241], ["Al", 0.5203, 0.8384, 0.604], ["O", 0.1687, 0.7597, 0.2602], ["O", 0.2976, 0.3797, 0.6386], ["O", 0.5092, 0.1439, 0.3775], ["O", 0.9768, 0.7201, 0.5416], ["O", 0.3212, 0.0725, 0.6353], ["Al", 0.9783, 0.2903, 0.6788], ["Al", 0.1394, 0.5666, 0.4509], ["Al", 0.801, 0.116, 0.4666], ["O", 0.4061, 0.479, 0.513], ["Al", 0.7968, 0.9547, 0.7833], ["O", 0.7399, 0.138, 0.25], ["O", 0.2868, 0.4063, 0.3134], ["Al", 0.9826, 0.3474, 0.5432], ["O", 0.9298, 0.4673, 0.5611], ["Al", 0.1723, 0.5374, 0.7196], ["O", 0.5375, 0.5813, 0.8489], ["O", 0.3923, 0.8709, 0.6262], ["O", 0.1095, 0.461, 0.3899], ["Al", 0.0615, 0.5914, 0.2803], ["O", 0.1928, 0.4969, 0.7833], ["O", 0.8497, 0.0622, 0.8316], ["Al", 0.5523, 0.5481, 0.373], ["Al", 0.5227, 0.1197, 0.4419], ["O", 0.7657, 0.4001, 0.3914], ["O", 0.3041, 0.6031, 0.6748], ["Al", 0.1067, 0.0367, 0.7704], ["Al", 0.0631, 0.3032, 0.4339], ["N", 0.0617, 0.8508, 0.7847], ["O", 0.8148, 0.6207, 0.6092], ["O", 0.3586, 0.3658, 0.7403], ["O", 0.4665, 0.8911, 0.2774], ["O", 0.6124, 0.7891, 0.4264], ["Al", 0.813, 0.4968, 0.7583], ["N", 0.5445, 0.1341, 0.5685], ["Al", 0.2659, 0.8246, 0.4717], ["O", 0.7475, 0.7737, 0.7822], ["Al", 0.6738, 0.2905, 0.6878], ["O", 0.8766, 0.2951, 0.3293], ["Al", 0.874, 0.7895, 0.6259], ["Al", 0.2516, 0.028, 0.5019], ["Al", 0.5768, 0.4207, 0.2691], ["O", 0.2653, 0.1468, 0.3573], ["O", 0.8359, 0.6654, 0.8558], ["Al", 0.8049, 0.3021, 0.2706], ["O", 0.8068, 0.7994, 0.6844], ["N", 0.0149, 0.3354, 0.6129], ["Al", 0.9913, 0.7061, 0.8343], ["O", 0.6615, 0.9192, 0.7434], ["Al", 0.0095, 0.1759, 0.8491], ["Al", 0.2378, 0.2612, 0.6887], ["Al", 0.2715, 0.5328, 0.347], ["O", 0.8304, 0.555, 0.483], ["O", 0.1072, 0.6521, 0.8689], ["N", 0.3407, 0.9975, 0.4474], ["O", 0.0584, 0.8637, 0.6298], ["O", 0.3202, 0.7023, 0.4607], ["O", 0.3876, 0.2925, 0.2601], ["O", 0.6174, 0.8786, 0.6571], ["O", 0.7827, 0.3954, 0.6417], ["O", 0.2419, 0.8745, 0.5336], ["O", 0.1266, 0.3204, 0.7153], ["Al", 0.8825, 0.1442, 0.3508], ["O", 0.204, 0.098, 0.7168], ["Al", 0.6172, 0.306, 0.3508], ["O", 0.137, 0.1976, 0.8042], ["Al", 0.6517, 0.0936, 0.5376], ["Al", 0.932, 0.4361, 0.3689], ["O", 0.0337, 0.3555, 0.8579], ["O", 0.5931, 0.2821, 0.4707], ["O", 0.259, 0.8676, 0.349], ["O", 0.0893, 0.9209, 0.3834], ["O", 0.9343, 0.458, 0.2495], ["Al", 0.7036, 0.4439, 0.4456], ["O", 0.5007, 0.5342, 0.2461], ["Al", 0.8876, 0.8024, 0.7421], ["Al", 0.3208, 0.7838, 0.3087], ["N", 0.0704, 0.4116, 0.4835], ["O", 0.7395, 0.3301, 0.7451], ["Al", 0.6308, 0.0029, 0.2837], ["O", 0.012, 0.4608, 0.692], ["Al", 0.6724, 0.0298, 0.6939], ["O", 0.7177, 0.5282, 0.2342], ["O", 0.7172, 0.9938, 0.3365], ["O", 0.079, 0.9426, 0.4855], ["Al", 0.9729, 0.7405, 0.4781], ["O", 0.943, 0.9833, 0.7504], ["O", 0.2002, 0.3909, 0.2118], ["Al", 0.1129, 0.7878, 0.5807], ["Al", 0.6631, 0.4682, 0.6229], ["N", 0.9789, 0.5685, 0.792], ["Al", 0.5164, 0.5878, 0.555], ["O", 0.1178, 0.6611, 0.6179], ["O", 0.5775, 0.3823, 0.6808], ["O", 0.8387, 0.9917, 0.4875], ["Al", 0.062, 0.7127, 0.746], ["Al", 0.721, 0.8571, 0.3702], ["O", 0.3939, 0.5347, 0.3954], ["O", 0.3749, 0.72, 0.3603], ["Al", 0.0943, 0.7673, 0.3774], ["Al", 0.6842, 0.6997, 0.459], ["Al", 0.3048, 0.0228, 0.3811], ["O", 0.1982, 0.7151, 0.7172], ["O", 0.5494, 0.5344, 0.6115], ["Al", 0.2174, 0.3535, 0.7723], ["O", 0.653, 0.7165, 0.5208], ["Al", 0.9646, 0.4725, 0.626], ["O", 0.6516, 0.4211, 0.5581], ["Al", 0.3276, 0.4103, 0.2493], ["N", 0.3469, 0.1977, 0.5231], ["O", 0.8868, 0.2058, 0.4142], ["O", 0.8496, 0.8924, 0.5877], ["Al", 0.5258, 0.2616, 0.5347], ["Al", 0.0817, 0.0755, 0.3703], ["Al", 0.4346, 0.7003, 0.4166], ["O", 0.631, 0.9347, 0.5566], ["O", 0.8973, 0.6545, 0.7213], ["Al", 0.5364, 0.465, 0.7275], ["O", 0.133, 0.2637, 0.542], ["Al", 0.3529, 0.2953, 0.3245], ["O", 0.4435, 0.6668, 0.5927], ["O", 0.0719, 0.1565, 0.9034], ["O", 0.095, 0.1628, 0.4317], ["O", 0.5328, 0.6098, 0.7018], ["O", 0.6261, 0.061, 0.4686], ["O", 0.113, 0.1453, 0.6424], ["Al", 0.6924, 0.6317, 0.823], ["Al", 0.7577, 0.891, 0.5404], ["O", 0.2119, 0.5943, 0.2972], ["O", 0.6625, 0.5125, 0.7741], ["N", 0.5318, 0.4026, 0.3397], ["Al", 0.2885, 0.3123, 0.5168], ["O", 0.6244, 0.5407, 0.4309], ["Al", 0.261, 0.7261, 0.6555], ["Al", 0.1382, 0.2806, 0.6044], ["N", 0.0963, 0.7065, 0.4415], ["O", 0.0034, 0.6058, 0.3426], ["Al", 0.4207, 0.5543, 0.6459], ["O", 0.0334, 0.1624, 0.3305], ["O", 0.8262, 0.2002, 0.5237], ["O", 0.8871, 0.972, 0.3907], ["O", 0.6601, 0.7015, 0.3444], ["O", 0.6589, 0.3101, 0.2888], ["O", 0.5782, 0.1101, 0.6752], ["Al", 0.8349, 0.5469, 0.549], ["O", 0.8334, 0.1562, 0.6968], ["Al", 0.6517, 0.7858, 0.7026], ["Al", 0.9619, 0.9717, 0.4519], ["O", 0.8577, 0.7853, 0.4515], ["Al", 0.0769, 0.5116, 0.8253], ["Al", 0.1643, 0.0268, 0.6534], ["H", 0.5596, 0.6197, 0.2313], ["H", 0.7929, 0.5122, 0.2334], ["H", 0.1501, 0.8304, 0.2522], ["H", 0.1251, 0.3924, 0.2269], ["H", 0.0182, 0.3571, 0.8927], ["H", 0.0146, 0.0825, 0.9244], ["H", 0.5284, 0.6052, 0.8817], ["H", 0.1553, 0.6826, 0.8995]]}, "structure_after_r2scan": {"lattice_angstrom": [[11.424, 0.0, 0.0], [-5.712, 9.894, 0.0], [0.0, 0.0, 27.295]], "sites_fractional": [["W", 0.1218, 0.6746, 0.0641], ["Se", 0.7889, 0.3409, 0.0035], ["Se", 0.7878, 0.3414, 0.1261], ["W", 0.2892, 0.0078, 0.0642], ["Se", 0.9552, 0.6749, 0.0031], ["Se", 0.9553, 0.6737, 0.1258], ["W", 0.1222, 0.1746, 0.0645], ["Se", 0.7897, 0.8426, 0.0035], ["Se", 0.788, 0.8397, 0.126], ["W", 0.2889, 0.5073, 0.064], ["Se", 0.9537, 0.1748, 0.0046], ["Se", 0.9564, 0.1753, 0.1265], ["W", 0.4556, 0.8409, 0.0643], ["Se", 0.1212, 0.5069, 0.0031], ["Se", 0.1234, 0.5094, 0.1253], ["W", 0.4566, 0.341, 0.0629], ["Se", 0.1217, 0.0072, 0.0036], ["Se", 0.1229, 0.008, 0.1257], ["W", 0.6221, 0.6742, 0.064], ["Se", 0.2879, 0.3402, 0.0024], ["Se", 0.2923, 0.3411, 0.1242], ["W", 0.7884, 0.0078, 0.0653], ["Se", 0.4555, 0.6744, 0.0029], ["Se", 0.4552, 0.6736, 0.1254], ["W", 0.6222, 0.1739, 0.0645], ["Se", 0.2889, 0.8409, 0.0029], ["Se", 0.2887, 0.8411, 0.1254], ["W", 0.7885, 0.508, 0.0643], ["Se", 0.4563, 0.1731, 0.0026], ["Se", 0.4557, 0.1753, 0.1252], ["W", 0.9555, 0.8407, 0.0648], ["Se", 0.6235, 0.5089, 0.0022], ["Se", 0.6207, 0.5069, 0.1247], ["W", 0.9551, 0.3417, 0.0652], ["Se", 0.623, 0.0076, 0.0035], ["Se", 0.621, 0.0071, 0.1262], ["Al", 0.4639, 0.0547, 0.6242], ["Al", 0.5277, 0.8369, 0.6041], ["O", 0.1774, 0.7606, 0.2596], ["O", 0.305, 0.3802, 0.6393], ["O", 0.5155, 0.144, 0.3772], ["O", 0.983, 0.7189, 0.5416], ["O", 0.3275, 0.069, 0.6358], ["Al", 0.9863, 0.2896, 0.6785], ["Al", 0.1442, 0.5641, 0.451], ["Al", 0.8067, 0.1131, 0.4664], ["O", 0.4175, 0.48, 0.513], ["Al", 0.8037, 0.9554, 0.7841], ["O", 0.7472, 0.1368, 0.2502], ["O", 0.291, 0.4061, 0.3137], ["Al", 0.9879, 0.3459, 0.5432], ["O", 0.9351, 0.4656, 0.5613], ["Al", 0.1792, 0.5392, 0.7201], ["O", 0.5476, 0.5875, 0.851], ["O", 0.3999, 0.8696, 0.6261], ["O", 0.1135, 0.4604, 0.3896], ["Al", 0.0689, 0.5926, 0.279], ["O", 0.1988, 0.4954, 0.7834], ["O", 0.8566, 0.0649, 0.8318], ["Al", 0.5568, 0.5462, 0.3724], ["Al", 0.5288, 0.1185, 0.4415], ["O", 0.7723, 0.4005, 0.3906], ["O", 0.3112, 0.6031, 0.6753], ["Al", 0.113, 0.0352, 0.7711], ["Al", 0.0683, 0.3007, 0.4334], ["N", 0.0673, 0.8506, 0.785], ["O", 0.8221, 0.6201, 0.6098], ["O", 0.3649, 0.3649, 0.741], ["O", 0.4741, 0.8879, 0.2772], ["O", 0.6191, 0.7865, 0.4267], ["Al", 0.8207, 0.4968, 0.7595], ["N", 0.5507, 0.1316, 0.5683], ["Al", 0.2724, 0.8237, 0.4712], ["O", 0.7529, 0.7736, 0.7831], ["Al", 0.682, 0.2895, 0.6886], ["O", 0.882, 0.2953, 0.3291], ["Al", 0.8799, 0.7884, 0.6268], ["Al", 0.2579, 0.0273, 0.5014], ["Al", 0.5809, 0.4212, 0.2679], ["O", 0.2708, 0.1456, 0.3557], ["O", 0.8444, 0.6642, 0.8561], ["Al", 0.8108, 0.3019, 0.2698], ["O", 0.8132, 0.7982, 0.6854], ["N", 0.0231, 0.3355, 0.6124], ["Al", 0.0009, 0.7072, 0.8351], ["O", 0.6691, 0.9203, 0.7437], ["Al", 0.0161, 0.1767, 0.8504], ["Al", 0.2446, 0.26, 0.6888], ["Al", 0.2767, 0.5323, 0.3474], ["O", 0.8356, 0.5535, 0.4832], ["O", 0.1188, 0.6555, 0.8688], ["N", 0.3465, 0.9964, 0.4468], ["O", 0.0643, 0.8626, 0.63], ["O", 0.3252, 0.6998, 0.4608], ["O", 0.3925, 0.2971, 0.2584], ["O", 0.6233, 0.876, 0.6575], ["O", 0.7897, 0.3947, 0.6424], ["O", 0.2475, 0.8725, 0.5332], ["O", 0.1315, 0.3155, 0.7156], ["Al", 0.8879, 0.145, 0.3497], ["O", 0.2086, 0.0968, 0.7169], ["Al", 0.623, 0.3051, 0.3498], ["O", 0.143, 0.1965, 0.8052], ["Al", 0.6575, 0.0906, 0.5373], ["Al", 0.9384, 0.4381, 0.3677], ["O", 0.0436, 0.3574, 0.8593], ["O", 0.6019, 0.2809, 0.4706], ["O", 0.2662, 0.8664, 0.3489], ["O", 0.0976, 0.9208, 0.3831], ["O", 0.9409, 0.4576, 0.2491], ["Al", 0.7102, 0.4424, 0.4451], ["O", 0.506, 0.5389, 0.2469], ["Al", 0.8941, 0.8018, 0.7433], ["Al", 0.3273, 0.7827, 0.3087], ["N", 0.0746, 0.4083, 0.4833], ["O", 0.747, 0.3301, 0.746], ["Al", 0.6371, 0.0024, 0.2837], ["O", 0.0199, 0.4596, 0.6921], ["Al", 0.6786, 0.0283, 0.6937], ["O", 0.7195, 0.5243, 0.2315], ["O", 0.7236, 0.9934, 0.3366], ["O", 0.085, 0.941, 0.4853], ["Al", 0.9794, 0.7388, 0.478], ["O", 0.9493, 0.9828, 0.7511], ["O", 0.2056, 0.4031, 0.2129], ["Al", 0.1193, 0.7874, 0.5806], ["Al", 0.6705, 0.4676, 0.6238], ["N", 0.9879, 0.5689, 0.7925], ["Al", 0.526, 0.5877, 0.5557], ["O", 0.1248, 0.6605, 0.6176], ["O", 0.5848, 0.3817, 0.6817], ["O", 0.8464, 0.99, 0.4874], ["Al", 0.0689, 0.7133, 0.7468], ["Al", 0.7272, 0.8556, 0.37], ["O", 0.399, 0.5326, 0.3957], ["O", 0.3814, 0.7192, 0.3608], ["Al", 0.1011, 0.7666, 0.377], ["Al", 0.6908, 0.6967, 0.4592], ["Al", 0.3093, 0.0217, 0.3806], ["O", 0.2043, 0.7155, 0.717], ["O", 0.5576, 0.5347, 0.6124], ["Al", 0.2221, 0.3509, 0.7723], ["O", 0.6625, 0.7158, 0.5212], ["Al", 0.9714, 0.4711, 0.626], ["O", 0.6581, 0.4202, 0.5587], ["Al", 0.3324, 0.4162, 0.2494], ["N", 0.356, 0.197, 0.5221], ["O", 0.8924, 0.2019, 0.4138], ["O", 0.8546, 0.8911, 0.5888], ["Al", 0.5341, 0.2606, 0.5348], ["Al", 0.0866, 0.0737, 0.3692], ["Al", 0.4407, 0.698, 0.4169], ["O", 0.6382, 0.9325, 0.5567], ["O", 0.9037, 0.6542, 0.7225], ["Al", 0.5433, 0.4643, 0.7285], ["O", 0.1447, 0.2644, 0.5418], ["Al", 0.3575, 0.2945, 0.323], ["O", 0.4506, 0.6655, 0.5927], ["O", 0.0768, 0.1553, 0.9046], ["O", 0.101, 0.161, 0.4307], ["O", 0.5394, 0.609, 0.7026], ["O", 0.6318, 0.0586, 0.4684], ["O", 0.1221, 0.1453, 0.6416], ["Al", 0.7004, 0.6325, 0.8242], ["Al", 0.7659, 0.8904, 0.5404], ["O", 0.218, 0.5949, 0.2978], ["O", 0.6696, 0.5124, 0.775], ["N", 0.5369, 0.4014, 0.3386], ["Al", 0.2996, 0.3133, 0.5167], ["O", 0.6308, 0.5389, 0.4301], ["Al", 0.2679, 0.7256, 0.6554], ["Al", 0.147, 0.2813, 0.6039], ["N", 0.1025, 0.7047, 0.4412], ["O", 0.0095, 0.6068, 0.3416], ["Al", 0.4281, 0.5541, 0.6465], ["O", 0.0373, 0.16, 0.3295], ["O", 0.8322, 0.197, 0.5237], ["O", 0.8937, 0.9673, 0.3902], ["O", 0.6621, 0.7001, 0.3435], ["O", 0.6651, 0.3105, 0.2878], ["O", 0.584, 0.1088, 0.6758], ["Al", 0.841, 0.5461, 0.5492], ["O", 0.8388, 0.1564, 0.6951], ["Al", 0.6586, 0.785, 0.7038], ["Al", 0.9683, 0.9691, 0.4512], ["O", 0.8641, 0.7824, 0.4511], ["Al", 0.0859, 0.5128, 0.8265], ["Al", 0.171, 0.0258, 0.6536], ["H", 0.5624, 0.6339, 0.2415], ["H", 0.7965, 0.5111, 0.2323], ["H", 0.1622, 0.8308, 0.2477], ["H", 0.129, 0.4019, 0.228], ["H", 0.0357, 0.3613, 0.8946], ["H", 0.0195, 0.0812, 0.9256], ["H", 0.5343, 0.577, 0.8857], ["H", 0.1665, 0.6856, 0.8995]]}, "definitions": "The barrier for holes is the channel's valence edge less the insulator's, and that for electrons is the insulator's conduction edge less the channel's. By our own rule, the glass's valence edge passes over one filled level for every 20 anions, which in oxides usually puts it 0.2 to 0.7 eV under the highest, and with nitrogen can put it further. Its conduction edge passes over up to as many empty levels that are spread over fewer than ten atoms.", "run_times": ["r²SCAN and HSE06 on the channel in our DFT code, 2 runs (3 to 12 atoms): 24 to 45 s each on 16 vCPUs (AMD EPYC, Intel Xeon).", "melt, quench and vibrations of the glass with PET-MAD, 6 runs (124 atoms): 1,336 to 3,092 s each on 4 vCPUs (AMD EPYC, Intel Xeon).", "r²SCAN relaxation of the glass in our DFT code, 6 runs (124 atoms): 96 to 401 s each on 16 vCPUs (AMD EPYC, Intel Xeon).", "levels of the glass in our DFT code, once with HSE06 and twice with dielectric-dependent PBE0, 6 runs (124 atoms): 102 to 258 s each on 16 vCPUs (AMD EPYC, Intel Xeon).", "melt and quench of the film with PET-MAD, 16 runs (160 atoms): 1,714 to 3,637 s each on 4 vCPUs (AMD EPYC).", "relaxation of the sheet on the film with PET-MAD and D3, 16 runs (196 atoms): 325 to 859 s each on 4 vCPUs (AMD EPYC, Intel Xeon).", "r²SCAN+rVV10 relaxation of the stack in our DFT code, 16 runs (196 atoms): 58 to 157 s each on 16 vCPUs (AMD EPYC, Intel Xeon)."]}